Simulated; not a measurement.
{"formula": "Mn2NbO3(PO4)", "space_group": "Cm", "property": "Bader charges", "method": {"name": "r²SCAN+U (U = 1.7 eV on Mn), with Bader's analysis of the density", "program": "our DFT code", "known_error": "In our tests on over 100 crystals, our DFT code's and VASP's mean charges of an element differed by 0.01 e in the median, and by about 0.3 e at most, in perchlorates, where our DFT code's match a calculation with all the electrons."}, "notes": ["Sites are numbered by element in the order of the structure's list, and are given only where an element's atoms differ by 0.05 e or more.", "A Bader charge is not an oxidation state: in a salt it's usually smaller, and in an alloy it also counts how the atoms share the space.", "Our own script averages the atoms' charges, and gives any maximum of the density on a bond between two like atoms of a non-metal or metalloid to those atoms.", "The remaining notes are on the crystal's structure and ground state.", "In our tests on oxides of divalent Mn or Ni, the gap in r²SCAN with a U was mostly too narrow, by up to 1.8 eV.", "r²SCAN+U can choose the wrong magnetic order, or give one to a crystal that really has none."], "values": {"mean_charges_e": {"Mn": 1.6, "Nb": 2.8, "P": 3.88, "O": -1.41}, "charges_of_unlike_sites_e": {"O1": -1.25, "O2": -1.48, "O3": -1.55, "O4": -1.57, "O5": -1.23}, "mean_basin_volumes_Å3": {"Mn": 10.8, "Nb": 10.4, "P": 2.8, "O": 15.1}}, "structure": {"cell": {"a": 6.532, "b": 8.741, "c": 5.048, "beta": 102.16}, "sites": [["Mn", "4b", 0, 0.1947, 0], ["Nb", "2a", 0.2504, 0, 0.5853], ["P", "2a", 0.7302, 0, 0.3962], ["O", "2a", 0.1207, 0, 0.2209], ["O", "2a", 0.5364, 0, 0.529], ["O", "2a", 0.9209, 0, 0.6405], ["O", "4b", 0.2277, 0.3548, 0.2252], ["O", "4b", 0.2596, 0.1767, 0.7864]], "relaxed_in": "r²SCAN+U (U = 1.7 eV on Mn)", "starting_structure": "a calculated one from the Open Quantum Materials Database"}, "ground_state": {"method": "r²SCAN+U", "program": "our DFT code", "energy_above_hull_meV_per_atom": 31, "magnetic_order": "antiferromagnetic"}, "run_times": {"this_property": ["Our DFT code, r²SCAN+U single point with Bader charges (22 atoms, 144 k-points, spin-polarised): 39 s on 16 vCPUs (AMD EPYC)."]}}